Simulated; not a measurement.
{"formula": "Cs2KU2Si4O14", "space_group": "P2/m", "property": "orbital make-up of the electronic states", "method": {"name": "r²SCAN+U (U = 1 eV on uranium), with Löwdin's projections of the states", "program": "dft", "known_error": "We haven't tested it with a U on an f shell, and without a U another choice of orbitals often changes a share by 10 to 60% of itself, and typically moves a centre by 0.1 eV, or by 0.3 for an early metal's d and 0.7 for a metal's p."}, "notes": ["The DFT code projects the states on free atoms' orbitals, made orthogonal by Löwdin's method, and our own script averages over energy, so counts and shares are approximate.", "A shell's centre is the mean energy of the middle 80% of its filled states, over all its element's atoms, and its marks are the means around their 10% and 90% points. Its count includes its share of the bonds, so a formally empty shell has one too.", "What a shell has below the lowest energy that is counted, as in the 2s bands of N, O and F, is left out, so its count can be short.", "Energies are from the valence-band top, and states are counted down to −12 eV, or −17 for Cs 5p and K 3p. A shell may have gaps between its marks, so its centre is a mean and needn't be a level. Weight in a distant band can pull a mark far out, and the centre too.", "The U lowers the filled states of the shell that it acts on and raises the empty ones, so these figures depend on its size.", "In reality the 5f states of U are much changed by spin–orbit coupling and by correlation, which are left out, so their figures are only a rough guide.", "The shares of the highest filled and the lowest empty state are means over any states that are degenerate with them. Those within 0.3 eV can differ, since a flatter band nearby can outweigh that state.", "The rest of the states lies in shells that aren't named, such as most elements' outer s, or in no orbital, as between the atoms. Most metals' empty p shells aren't projected on, so their neighbours' counts and shares take in part of that weight.", "The empty d shell of Cs isn't projected on, so the other atoms' shares take in part of that weight.", "The d shell of U is wide enough to take in part of the neighbours' states, so its weight in the filled states can be too high.", "These states are calculated without spin–orbit coupling, which would split Cs 5p.", "The remaining notes are on the crystal's structure and ground state.", "The ground state's moments on uranium are the spins alone, without the orbital moments that spin–orbit coupling brings. The real moments on uranium, and their order, may be quite different, or they may vanish.", "In our tests on UO₂, CeO₂ and CeF₃, the gap in r²SCAN+U was about 1 to 3 eV too narrow (against the measured gaps in Chen and Kaltsoyannis, J. Phys. Chem. C 126, 11426, 2022; Lukens et al., Chemical Science, 2023; and Itoh et al., Journal of Luminescence, 2009).", "With spin–orbit coupling a gap in r²SCAN+U is usually too narrow, so it needn't be nearer the real one than the gap without.", "r²SCAN+U can choose the wrong magnetic order, or give one to a crystal that really has none.", "With a U, an order of the f orbitals can distort a crystal far more than it really does."], "caution": "The crystal's structure or ground state is in some doubt; see the notes after the results.", "values": {"filled_shells": {"Cs 5p": {"electrons_per_atom": 5.9, "centre_eV": -8.96, "lower_mark_eV": -9.2, "upper_mark_eV": -8.4}, "K 3p": {"electrons_per_atom": 6.0, "centre_eV": -13.63, "lower_mark_eV": -13.7, "upper_mark_eV": -13.6}, "U 6d": {"electrons_per_atom": 1.5, "centre_eV": -5.17, "lower_mark_eV": -7.3, "upper_mark_eV": -3.8}, "U 5f": {"electrons_per_atom": 2.6, "centre_eV": -1.91, "lower_mark_eV": -4.8, "upper_mark_eV": 0.0}, "Si 3p": {"electrons_per_atom": 0.9, "centre_eV": -6.71, "lower_mark_eV": -9.7, "upper_mark_eV": -4.2}, "O 2p": {"electrons_per_atom": 5.0, "centre_eV": -4.64, "lower_mark_eV": -7.9, "upper_mark_eV": -3.0}}, "shares_within_0.3_eV_of_the_valence_band_top_percent": {"U 5f": 92, "O 2p": 6, "the rest": 1}, "shares_within_0.3_eV_of_the_conduction_band_bottom_percent": {"U 5f": 91, "O 2p": 6, "Si 3p": 1, "the rest": 2}, "shares_of_the_highest_filled_state_percent": {"U 5f": 90, "O 2p": 8, "U 6d": 1, "the rest": 1}, "shares_of_the_lowest_empty_state_percent": {"U 5f": 88, "O 2p": 7, "the rest": 5}, "other_spins_edge_below_the_valence_band_top_eV": 1.09, "other_spins_edge_above_the_conduction_band_bottom_eV": 0.19, "top_and_bottom_have_opposite_spins": true}, "structure": {"cell": {"a": 7.222, "b": 7.635, "c": 7.293, "beta": 108.26}, "sites": [["Cs", "2m", 0.2178, 0, 0.7852], ["K", "1b", 0, 0.5, 0], ["U", "1e", 0.5, 0.5, 0], ["U", "1f", 0, 0.5, 0.5], ["Si", "4o", 0.3099, 0.205, 0.3085], ["O", "2l", 0.5, 0.2029, 0.5], ["O", "2m", 0.2524, 0, 0.2486], ["O", "2n", 0.2587, 0.5, 0.7685], ["O", "4o", 0.1258, 0.2933, 0.3518], ["O", "4o", 0.3577, 0.2938, 0.1281]], "relaxed_in": "r²SCAN+U (U = 1 eV on uranium)", "starting_structure": "a measured one from the Crystallography Open Database"}, "ground_state": {"method": "r²SCAN+U", "program": "dft", "energy_above_hull_meV_per_atom": 0, "magnetic_order": "ferrimagnetic", "kind_of_order_is_decided_in_this_method": false}, "notes_on_the_results": {"notes": ["The highest energy at which Cs 5p holds most of the states is −8.63 eV, and the next band begins 0.20 eV above that. The highest energy at which K 3p holds most of the states is −13.58 eV, and the next band begins 2.60 eV above that.", "The remaining notes are on the crystal's structure and ground state.", "The crystal's relaxation began in space group Cmmm with 23 atoms in the primitive cell, and didn't keep that symmetry.", "The magnetic order is undecided, since the lowest states are too close to rank with confidence.", "The electrons with a U may settle in several states, and this is the lowest that a search found in this cell."]}, "run_times": {"this_property": ["r²SCAN+U single point with density of states (23 atoms, 4×4×4 k-mesh, 8×8×8 k-mesh for the density of states, spin-polarised): 2.5 min on 16 vCPUs (AMD EPYC)."]}}